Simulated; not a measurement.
{"formula": "Hf2ON2", "space_group": "P1", "property": "point defect", "of": {"defect": "Al on Hf's site", "site": ["Hf", "1a", 0.5329, 0.755, 0.7152]}, "method": {"name": "DD-RSH-CAM supercell at one k-point, with the atoms held where r²SCAN left them after a search in PBEsol, and corrected for its size", "program": "VASP 6.6.1, with our DFT code for the band gap and the permittivities, and pydefect 0.10.1 for the correction", "known_error": "Four deep acceptors' levels were 0.4 to 1.2 eV deeper than measured."}, "notes": ["Only the nearest neighbours are listed, so longer bonds may be left out.", "The remaining notes are on the crystal's structure and ground state.", "The gap in r²SCAN is typically 20 to 30% too narrow, by our tests."], "caution": "Some of these results are doubtful; see the notes after them.", "values": {"host_band_gap_eV": 3.55, "stable_charges": null, "transition_levels": [{"charges": "0/-1", "above_valence_band_eV": null, "below_conduction_band_eV": null}]}, "structure": {"cell": {"a": 8.689, "b": 8.705, "c": 8.704, "alpha": 109.6, "beta": 109.45, "gamma": 109.24}, "sites": [["Hf", "1a", 0, 0, 0], ["Hf", "1a", 0.0036, 0.509, 0.5024], ["Hf", "1a", 0.0485, 0.2622, 0.7332], ["Hf", "1a", 0.2193, 0.4714, 0.1884], ["Hf", "1a", 0.2426, 0.21, 0.4716], ["Hf", "1a", 0.2614, 0.7278, 0.9696], ["Hf", "1a", 0.2842, 0.9717, 0.7633], ["Hf", "1a", 0.4716, 0.1842, 0.2251], ["Hf", "1a", 0.4976, 0.427, 0.9391], ["Hf", "1a", 0.5028, 0.9376, 0.4332], ["Hf", "1a", 0.5329, 0.755, 0.7152], ["Hf", "1a", 0.7135, 0.4679, 0.6879], ["Hf", "1a", 0.7543, 0.712, 0.4826], ["Hf", "1a", 0.7638, 0.2411, 0.983], ["Hf", "1a", 0.7929, 0.9817, 0.2628], ["Hf", "1a", 0.966, 0.6921, 0.2267], ["O", "1a", 0.2181, 0.737, 0.2147], ["O", "1a", 0.2675, 0.2728, 0.2509], ["O", "1a", 0.4764, 0.4942, 0.7071], ["O", "1a", 0.5198, 0.995, 0.7045], ["O", "1a", 0.7063, 0.6915, 0.2039], ["O", "1a", 0.7351, 0.9845, 0.0087], ["O", "1a", 0.7841, 0.9939, 0.5165], ["O", "1a", 0.9798, 0.4867, 0.7519], ["N", "1a", 0.0088, 0.2545, 0.4631], ["N", "1a", 0.023, 0.7732, 0.5079], ["N", "1a", 0.0232, 0.9498, 0.2317], ["N", "1a", 0.2067, 0.9504, 0.9643], ["N", "1a", 0.2442, 0.1803, 0.7019], ["N", "1a", 0.2885, 0.71, 0.7361], ["N", "1a", 0.2988, 0.4987, 0.9874], ["N", "1a", 0.4777, 0.6789, 0.4401], ["N", "1a", 0.4879, 0.1847, 0.4888], ["N", "1a", 0.5248, 0.9567, 0.2013], ["N", "1a", 0.5279, 0.2348, 0.0209], ["N", "1a", 0.7202, 0.4496, 0.4306], ["N", "1a", 0.7634, 0.4649, 0.9413], ["N", "1a", 0.7921, 0.7531, 0.7483], ["N", "1a", 0.9758, 0.2032, 0.9232], ["N", "1a", 0.9959, 0.4529, 0.2464]], "relaxed_in": "r²SCAN", "starting_structure": "a calculated one from the Materials Project"}, "ground_state": {"method": "r²SCAN", "program": "our DFT code", "energy_above_hull_meV_per_atom": 0, "magnetic_order": "none"}, "notes_on_the_results": {"notes": ["Charges from +1 to −1 were calculated, in a supercell of 80 atoms whose images lie 10.0 Å apart. There, at one mean-value k-point, away from Γ, VASP relaxed twelve defect structures with PBEsol, and then, with r²SCAN, the best at each charge that the defect held. A relaxation stops, often at its first step in the second functional, once it is predicted to gain under 4 meV more in the first or 8 meV in the second, and that gain is counted. One that runs out of steps may have up to 50 meV left. The size correction (after Kumagai and Oba) uses a static permittivity of 23 to 25 by axis. Of three sites it is on the one that is lowest at a charge of −1, by 0.26 and 0.46 eV in PBEsol. Its other charges were started only there, and on another site its levels may differ. Of the 16 sites that Hf has, only three were calculated.", "VASP then ran DD-RSH-CAM on two of the defect's structures and on the perfect cell, with the atoms held. Those are the states that were stable in r²SCAN or might become so, and the hybrid hasn't tested any other charge. The valence-band top is the perfect cell's highest level, moved by r²SCAN's step from its k-point to the true top, and the gap of 3.6 eV is DD-RSH-CAM's by our DFT code. These values leave out spin–orbit coupling, which hardly changes the ground state's gap. DD-RSH-CAM's share of exact exchange falls from 100% at short range to 15% at long range, which is the inverse of the crystal's electronic permittivity, and is half way between at 0.3 Å. Where a band edge is made of d levels whose shell isn't full, DD-RSH-CAM's gap can be far too wide: by 1 to 3 eV in the monoxides from MnO to NiO (Liu et al., 2020, J. Phys.: Condens. Matter 32, 015502). In our tests it is 0.7 eV too wide in TiO₂, whose shell is empty, and in LiCoO₂, whose cobalt has no moment, it is 6.5 eV where HSE06 gives 4.2.", "The study in r²SCAN has these doubts. A hole traps itself beside it by 0.31 eV, and in the perfect crystal by perhaps 0.23 eV, so the defect hardly binds it, and the energy and levels at a charge of 0 aren't counted. The hybrid ran only on its structures, so a level beside a charge of 0 isn't settled here either.", "As the Fermi level rises through the gap, the defect's charge seems to go from 0 to −1. (0/−1) isn't settled, and came out 0.53 eV above the valence-band top and 3.03 eV below the conduction-band bottom. No positive state was found to be stable in the gap (but no starting structure put a second hole into the first one's distortion).", "Counting from the valence-band top, the study from r²SCAN's energies, in HSE06's gap of 3.2 eV, has (0/−1) at 0.31 eV. That puts (0/−1) 2.86 eV below HSE06's conduction-band bottom. That study's energy at a charge of 0 isn't plain r²SCAN's, whose self-interaction tends to spread a carrier. The trapped hole's energy is taken from its orbital, as calculated in the same structure without that carrier. Not all of that study's levels are settled.", "At a charge of −1, it has 3 N at 1.93 to 2.04 Å and 2 O at 1.97 to 2.24 Å, where Hf had 3 N at 2.09 to 2.18 Å and 3 O at 2.13 to 2.21 Å (of which 1 O is now 2.81 Å away), and lies 0.3 Å off the site. At a charge of 0, with one unpaired electron and 39% of the atoms' spin on one N, it has 3 N at 1.94 to 2.04 Å and 2 O at 1.96 to 2.23 Å, where Hf had 3 N at 2.09 to 2.18 Å and 3 O at 2.13 to 2.21 Å (of which 1 O is now 2.80 Å away), and lies 0.3 Å off the site.", "At a charge of 0, DD-RSH-CAM leaves a force of 0.8 eV/Å, net of any in the perfect cell, on an atom, so that state might gain up to some tenths of an eV by relaxing. With self-interaction taken out, the study in r²SCAN traps a hole 0.31 eV from the valence-band top, at a charge of 0. Methods can differ by half an eV or more on such a carrier, even on one structure.", "Another form of this crystal is 2 meV per atom lower, so this one may be unstable to a distortion that this supercell can't hold."]}, "run_times": {"this_property": ["Our DFT code, r²SCAN DFPT permittivity and Born charges with their ground state (40 atoms, 3×3×3 k-mesh, further k-points of its own for the field's response): 2.9 min on 16 vCPUs (Intel Xeon).", "Our DFT code, RPA@r²SCAN dielectric matrix at one q-point with its ground state (40 atoms, 1 k-point, 2,118 empty bands, 100 eV screening cutoff): 1.9 min on 16 vCPUs (Intel Xeon).", "Our DFT code, DD-RSH-CAM single point (40 atoms, 3×3×3 k-mesh): 14 min on 32 vCPUs (Intel Xeon).", "Our DFT code, DD-RSH-CAM's screened stand-in single point with band energies (40 atoms, 3×3×3 k-mesh, bands at 1 k-point): 18 min on 32 vCPUs (Intel Xeon).", "Our DFT code, r²SCAN single point (40 atoms, 3×3×3 k-mesh): 23 s on 16 vCPUs (AMD EPYC).", "Our DFT code, HSE06 single point with band energies (40 atoms, 3×3×3 k-mesh, bands at 1 k-point): 13 min on 32 vCPUs (Intel Xeon).", "Our DFT code, r²SCAN single point with band energies (40 atoms, 48 k-points, bands at 4 k-points): 51 s on 16 vCPUs (AMD EPYC).", "Our DFT code, r²SCAN DFPT Γ-point phonons, permittivity and Born charges with their ground state (40 atoms, 3×3×3 k-mesh, further k-points of its own for the field's response): 11 min on 16 vCPUs (AMD EPYC).", "pydefect, finite-size charge corrections, 20 runs: 2 to 3 s each on 4 vCPUs, summing to 50 s.", "Its runs, timed or not, include those on the perfect crystal, and the semilocal search for the defect's structures."]}}